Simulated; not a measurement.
{"formula": "Li2MoO3(TeO3)", "space_group": "P2_1/c", "property": "relaxed structure and ground state", "method": {"name": "BEEF-vdW", "program": "VASP 6.6.1", "in_general": "The crystal is relaxed with density functional theory in VASP, a plane-wave PAW code, using BEEF-vdW, a nonlocal van der Waals functional that was trained on molecules, solids and surfaces, with spin. DFT starts from a learned potential's guess (PET-MAD or PET-OMat) where that lies near the starting structure, and from the starting structure too where the guess goes far. A few collinear magnetic orders are tried wherever a moment survives, and the relaxation keeps the starting symmetry unless such an order lowers it. All this is at 0 K, for perfectly ordered crystals, without zero-point energy, spin–orbit coupling or a Hubbard U. VASP gives the energies, forces and stresses, and our own optimiser moves the atoms and the cell, with the stress corrected for the finite cutoff."}, "values": {"volume_Å3_per_atom": 12.92, "density_g_per_cm3": 4.28, "formation_energy_eV_per_atom": -1.833, "band_gap_eV": 3.03, "least_direct_gap_eV": 3.08, "magnetic_order": "none"}, "structure": {"cell": {"a": 5.435, "b": 13.471, "c": 8.556, "beta": 124.4}, "sites": [["Li", "4e", 0.0306, 0.0648, 0.2377], ["Li", "4e", 0.264, 0.1431, 0.02], ["Mo", "4e", 0.4758, 0.0892, 0.7537], ["Te", "4e", 0.1816, 0.7134, 0.9312], ["O", "4e", 0.1759, 0.056, 0.7719], ["O", "4e", 0.1913, 0.6903, 0.7065], ["O", "4e", 0.2224, 0.2507, 0.6934], ["O", "4e", 0.3029, 0.0189, 0.1663], ["O", "4e", 0.3085, 0.0905, 0.509], ["O", "4e", 0.3275, 0.653, 0.4578]], "relaxed_in": "BEEF-vdW", "starting_structure": "a measured one from the Crystallography Open Database", "before_relaxation": {"space_group": "P2_1/c", "cell": {"a": 5.383, "b": 13.003, "c": 8.454, "beta": 124.62}, "sites": [["Li", "4e", 0.0323, 0.07, 0.2329], ["Li", "4e", 0.2581, 0.1476, 0.0164], ["Mo", "4e", 0.4702, 0.0897, 0.7528], ["Te", "4e", 0.1861, 0.7078, 0.9346], ["O", "4e", 0.1642, 0.0534, 0.7641], ["O", "4e", 0.1935, 0.6919, 0.7115], ["O", "4e", 0.2164, 0.2489, 0.6916], ["O", "4e", 0.3038, 0.0197, 0.1633], ["O", "4e", 0.3102, 0.0909, 0.5079], ["O", "4e", 0.3346, 0.6559, 0.4671]]}}, "measured": ["Measured at 293 K: a = 5.383 Å, b = 13.003 Å, c = 8.454 Å and β = 124.62° (Nguyen and Halasyamani, Inorganic Chemistry, 2012; COD 4330275). The relaxed volume is 6.1% larger. In the measured cell, the relaxed fractional coordinates put every atom within 0.09 Å of its measured place."], "notes_on_the_results": {"notes": ["Relaxed Li₂MoO₃(TeO₃): space group P2_1/c, 40 atoms in the primitive cell, 12.92 Å³ per atom, 4.28 g/cm³", "Neighbours: Li1 has 5 O (4 at 1.95 to 2.08 and 1 at 2.80 Å) [1 more O at 3.07 Å]. Li2 has 5 O at 2.03 to 2.23 Å. Mo has 6 O (3 at 1.75 to 1.78 and 3 at 2.13 to 2.47 Å) [MoO₆ octahedron, uneven bonds, angles 75 to 105°]. Te has 3 O (1 at 1.89, 1 at 1.93 and 1 at 1.98 Å) [TeO₃ trigonal pyramid]. O1 has 1 Mo at 1.78 Å and 2 Li at 1.95 and 2.23 Å. O2 has 1 Te at 1.98 Å, 1 Mo at 2.13 Å and 1 Li at 2.21 Å. O3 has 1 Te at 1.89 Å, 2 Li at 2.16 and 2.80 Å and 1 Mo at 2.47 Å. O4 has 1 Mo at 1.76 Å and 2 Li at 1.99 and 2.03 Å. O5 has 1 Mo at 1.75 Å and 1 Li at 1.96 Å. O6 has 1 Te at 1.93 Å, 2 Li at 2.08 and 2.12 Å and 1 Mo at 2.23 Å. The shortest Li–Li distance is 2.98 Å and Li–Mo 3.16 Å.", "Formation energy: −1.833 eV per atom, from bcc Li (space group Im-3m), bcc Mo (space group Im-3m), trigonal Te (space group P3_121) and O₂ molecules.", "Magnetism: no moments survive from a start with parallel spins.", "Band gap (BEEF-vdW): 3.03 eV, indirect, from Γ to a point near k = (0.06, 0, −0.52). The least direct gap is 3.08 eV, at Γ. Here k is in the reciprocal axes of the conventional cell."]}, "run_times": {"this_calculation": ["The learned potential PET-MAD, first guess at the structure, which DFT may not use (40 atoms): 56 s on 4 vCPUs (AMD EPYC).", "VASP, BEEF-vdW single point, 2 runs (40 atoms): 4.7 min (12 k-points, spin-polarised, light settings) and 5.7 min (48 k-points) on 32 vCPUs.", "The learned potential PET-OMat, finite-difference Hessian to precondition DFT's relaxation (40 atoms): 16 s on 4 vCPUs (AMD EPYC).", "VASP, BEEF-vdW relaxation (40 atoms, 12 k-points, 7 steps): 16 min on 32 vCPUs (AMD EPYC).", "VASP, BEEF-vdW single point with band energies (40 atoms, 20 k-points, bands at 146 k-points): 37 min on 32 vCPUs (Intel Xeon).", "Together these used 33 vCPU-hours."]}}